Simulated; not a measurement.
{"formula": "MgAl2O4", "space_group": "Cmcm", "property": "phonon spectrum", "method": {"name": "harmonic phonons by finite displacements in r²SCAN", "program": "The DFT code for the forces and phonopy 4.13 for the interpolation, with our own scripts for the force constants and sums", "known_error": "In our tests of r²SCAN on insulators without moments, the highest optical frequency at Γ, without any longitudinal shift, was typically 1.3% from the measured one (91 crystals) and the entropy at 298 K 1.2% (62), with nine in ten within about 6 and 4%, but one soft polar mode was 30% too low."}, "notes": ["The force constants are from frozen waves at 12 distinct wavevectors, on a superlattice that is at least 11 Å across.", "The LO–TO splitting is from Born charges and ε∞ found by perturbation theory with r²SCAN.", "The optical frequencies at Γ are without the shift of the longitudinal modes.", "The sums over the modes are given whether or not the crystal survives to each temperature, and leave out anharmonicity and thermal expansion.", "An instability between the calculated wavevectors could be missed, as could a weak one to a uniform strain.", "The Debye temperature is that of a Debye spectrum with the same mean frequency, and can lie far from the usual one, which rests on the sound waves.", "The dispersion's lines are in the reciprocal axes of the conventional cell, and run from Γ up to the wave that doubles the primitive cell. A point with * is interpolated, which is least sure for the lowest branches, and can make a real mode imaginary. At ζ = 0 the longitudinal modes have their shift for that direction.", "Wavevectors q are in the reciprocal axes of the conventional cell. After ≡ comes the shortest equivalent one.", "The remaining notes are on the crystal's structure and ground state.", "The gap in r²SCAN is typically 20 to 30% too narrow, by our tests."], "values": {"has_imaginary_modes": false, "highest_frequency_cm-1": 873, "optical_frequencies_at_gamma_cm-1": [118, 144, 194, 229, 252, 252, 274, 278, 286, 297, 350, 359, 363, 371, 404, 433, 443, 448, 448, 456, 459, 463, 475, 491, 498, 517, 527, 542, 577, 581, 606, 633, 640, 654, 676, 698, 714, 793, 806], "highest_longitudinal_frequency_at_gamma_cm-1": 873, "frequencies_at_zone_boundary_cm-1": {"q = (0, 0, 1/2)": [78, 78, 111, 111, 178, 178, 214, 214, 277, 277, 282, 282, 337, 337, 367, 367, 411, 411, 443, 443, 451, 451, 453, 453, 470, 470, 473, 473, 522, 522, 581, 581, 618, 618, 656, 656, 675, 675, 730, 730, 854, 854], "q = (1, 0, 0) ≡ (0, 1, 0)": [136, 144, 161, 174, 183, 215, 227, 233, 245, 246, 276, 281, 306, 341, 343, 357, 370, 373, 390, 433, 436, 437, 442, 446, 468, 471, 489, 521, 529, 532, 543, 553, 598, 619, 660, 663, 710, 736, 761, 791, 802, 818], "q = (1, 0, 1/2) ≡ (0, 1, 1/2)": [136, 136, 168, 168, 198, 198, 223, 223, 261, 261, 279, 279, 342, 342, 344, 344, 376, 376, 401, 401, 435, 435, 438, 438, 458, 458, 512, 512, 535, 535, 537, 537, 630, 630, 682, 682, 703, 703, 750, 750, 827, 827], "q = (1/2, 1/2, 0)": [143, 174, 247, 251, 293, 300, 325, 344, 344, 356, 368, 369, 384, 391, 407, 416, 436, 437, 463, 474, 491, 493, 504, 506, 510, 515, 528, 530, 552, 574, 588, 591, 591, 641, 650, 651, 665, 684, 693, 699, 701, 718], "q = (1/2, 1/2, 1/2)": [157, 157, 254, 254, 300, 300, 330, 330, 341, 341, 383, 383, 389, 389, 400, 400, 442, 442, 475, 475, 484, 484, 494, 494, 523, 523, 546, 546, 554, 554, 573, 573, 622, 622, 654, 654, 676, 676, 692, 692, 715, 715]}, "dispersion_cm-1": {"(ζ, 0, 0)": {"ζ = 0": [0, 0, 0, 118, 144, 194, 229, 252, 252, 274, 278, 286, 297, 350, 359, 371, 400, 404, 433, 443, 448, 448, 456, 463, 475, 491, 498, 517, 527, 542, 577, 581, 606, 633, 640, 654, 676, 698, 714, 793, 806, 832], "ζ = 1/2": [136, 181, 234, 276, 291, 300, 305, 342, 346, 360, 373, 386, 389, 396, 407, 413, 434, 445, 450, 463, 463, 473, 505, 513, 525, 536, 536, 537, 551, 567, 567, 590, 616, 641, 651, 659, 662, 665, 689, 695, 709, 724], "ζ = 1": [136, 144, 161, 174, 183, 215, 227, 233, 245, 246, 276, 281, 306, 341, 343, 357, 370, 373, 390, 433, 436, 437, 442, 446, 468, 471, 489, 521, 529, 532, 543, 553, 598, 619, 660, 663, 710, 736, 761, 791, 802, 818]}, "(0, ζ, 0)": {"ζ = 0": [0, 0, 0, 118, 144, 194, 229, 252, 252, 274, 278, 286, 313, 359, 363, 365, 371, 404, 433, 443, 448, 448, 456, 459, 472, 491, 498, 517, 527, 542, 564, 581, 606, 633, 640, 654, 674, 698, 714, 791, 806, 843], "ζ = 1/2": [82, 113, 131, 176, 192, 192, 210, 216, 221, 275, 280, 289, 312, 317, 353, 354, 356, 415, 433, 441, 444, 447, 448, 457, 465, 471, 507, 523, 536, 541, 542, 569, 584, 632, 634, 660, 692, 732, 738, 781, 808, 834], "ζ = 1": [136, 144, 161, 174, 183, 215, 227, 233, 245, 246, 276, 281, 306, 341, 343, 357, 370, 373, 390, 433, 436, 437, 442, 446, 468, 471, 489, 521, 529, 532, 543, 553, 598, 619, 660, 663, 710, 736, 761, 791, 802, 818]}, "(0, 0, ζ)": {"ζ = 0": [0, 0, 0, 118, 174, 194, 229, 252, 274, 278, 286, 297, 337, 350, 359, 363, 371, 405, 433, 443, 448, 448, 456, 459, 463, 475, 491, 498, 517, 527, 577, 581, 606, 631, 633, 654, 676, 687, 698, 793, 806, 873], "ζ = 1/4*": [41, 57, 91, 106, 155, 201, 225, 251, 262, 275, 278, 292, 337, 342, 365, 370, 386, 417, 426, 448, 450, 453, 454, 457, 460, 470, 485, 490, 518, 526, 572, 597, 598, 632, 643, 654, 675, 686, 705, 764, 831, 868], "ζ = 1/2": [78, 78, 111, 111, 178, 178, 214, 214, 277, 277, 282, 282, 337, 337, 367, 367, 411, 411, 443, 443, 451, 451, 453, 453, 470, 470, 473, 473, 522, 522, 581, 581, 618, 618, 656, 656, 675, 675, 730, 730, 854, 854]}}, "density_of_states": {"bin_width_cm-1": 50, "percent_of_modes": [0, 0, 2, 5, 6, 7, 8, 9, 11, 13, 10, 7, 6, 8, 5, 2, 2, 0]}, "mean_frequency_cm-1": 460, "mean_frequency_by_element_cm-1": {"Mg": 308, "Al": 431, "O": 513}, "debye_temperature_of_the_mean_frequency_K": 883, "widest_gap_cm-1": 0, "zero_point_energy_meV_per_atom": 85.6, "vibrational_free_energy_meV_per_atom": {"50 K": 86, "100 K": 85, "200 K": 81, "298 K": 72, "600 K": 11, "1000 K": -123}, "vibrational_entropy_J_per_K_mol_atoms": {"50 K": 0.2, "100 K": 1.4, "200 K": 6.3, "298 K": 12.0, "600 K": 25.9, "1000 K": 37.8}, "isochoric_heat_capacity_J_per_K_mol_atoms": {"50 K": 0.6, "100 K": 3.6, "200 K": 11.5, "298 K": 16.7, "600 K": 22.3, "1000 K": 23.9}, "isochoric_specific_heat_at_298_K_J_per_g_K": 0.821, "mean_on_site_force_constant_N_per_m": {"Mg": 164, "Al": 337, "O": 270}, "rms_displacement_along_one_axis_at_298_K_Å": {"Mg": 0.077, "Al": 0.056, "O": 0.061}, "rms_displacement_along_one_axis_at_0_K_Å": {"Mg": 0.052, "Al": 0.042, "O": 0.049}, "rms_displacement_by_axis_at_298_K_Å": {"Mg": {"a": 0.063, "b": 0.067, "c": 0.098}, "Al": {"a": 0.058, "b": 0.055, "c": 0.056}, "O": {"a": 0.061, "b": 0.059, "c": 0.061}}}, "measured": ["Measured on MgAl2O4 (Fd-3m): Debye temperature 862 K (300 K, from elastic constants, derived from measured elastic moduli at T).", "Measured on MgAl2O4 (spinel, Fd-3m): Debye temperature 863 K (single crystal, 298 K, from elastic constants, Hill average from single-crystal elastic constants, ultrasonic pulse).", "Measured on MgAl2O4 (Fd-3m): heat capacity 28 cal/(mol K) (288 to 319 K).", "Measured on MgAl2O4 (spinel, Fd-3m): heat capacity 113 J/(mol K), or 16.1 J/(K·mol of atoms).", "Measured on MgAl2O4 (Fd-3m): heat capacity 115.9 J/(mol K) (298.15 K, evaluated compilation).", "Measured on MgAl2O4 (cubic spinel, Fd-3m): highest zone-centre phonon 768 cm⁻¹ (single crystal, confocal Raman).", "Measured on MgAl2O4 (cubic spinel, Fd-3m): highest zone-centre phonon 782 cm⁻¹ (single crystal, Raman spectroscopy).", "Measured on MgAl2O4 (spinel, Fd-3m): standard entropy 19.3 cal/(mol K) (298 K).", "Measured on MgAl2O4 (Fd-3m): standard entropy 80.59 J/(mol K) (298 K).", "Measured on MgAl2O4 (spinel, Fd-3m): standard entropy 19.268 cal/(mol K), or 11.517 J/(K·mol of atoms) (298.15 K, integrated heat capacity only, excludes configurational entropy of cation disorder, low-temperature calorimetry)."], "structure": {"cell": {"a": 2.775, "b": 9.17, "c": 9.372}, "sites": [["Mg", "4c", 0, 0.1113, 0.25], ["Al", "8f", 0, 0.3656, 0.0731], ["O", "4a", 0, 0, 0], ["O", "4c", 0, 0.4518, 0.25], ["O", "8f", 0, 0.2699, 0.6101]], "relaxed_in": "r²SCAN", "starting_structure": "a calculated one from the Open Quantum Materials Database"}, "ground_state": {"method": "r²SCAN", "program": "dft", "energy_above_hull_meV_per_atom": 97, "magnetic_order": "none"}, "notes_on_the_results": {"notes": ["The zone's boundary is listed only where a wave doubles the cell. The softest mode there has 44% of its kinetic energy on Al, 43% on O and 13% on Mg, and moves the atoms mostly along a.", "The spectrum has no gap wider than 6 cm⁻¹.", "The remaining notes are on the crystal's structure and ground state.", "The crystal lies 97 meV per atom above another structure of this formula, a measured one (COD 9005807) in space group Fd-3m."]}, "run_times": {"this_property": ["r²SCAN single point, 17 runs (14 atoms, 96 k-points): 7 to 13 s each on 4 vCPUs, summing to 2.9 min.", "r²SCAN single point, 115 runs: from 6 s (28 atoms, 48 k-points) to 46 s (56 atoms, 24 k-points) on 16 vCPUs (AMD EPYC), summing to 26 min.", "r²SCAN DFPT permittivity and Born charges with their ground state (14 atoms, 80 k-points, further k-points of its own for the field's response): 6 s on 16 vCPUs (AMD EPYC).", "phonopy, phonon spectrum and thermal properties from given force constants (14 atoms): 5 s on 4 vCPUs (AMD EPYC).", "phonopy, phonon density of states from given force constants (14 atoms): 3 s on 4 vCPUs (AMD EPYC).", "phonopy, phonon dispersion from given force constants (14 atoms): 1 s on 4 vCPUs (AMD EPYC).", "Together these used 7.3 vCPU-hours."]}}